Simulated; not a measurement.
{"formula": "SiC", "space_group": "R3m", "property": "refractive index and optical absorption", "method": {"name": "r²SCAN by independent particles, moved to HSE06's gap, without excitons, local fields, phonons or spin–orbit coupling", "program": "our DFT code", "known_error": "In our tests on 54 crystals with direct gaps over 1.2 eV, it missed the refractive index measured below the gap by 3% on average, while Abbe numbers were about a quarter too high, and absorption near the edge was often only half the measured."}, "notes": ["The onsets share the error of HSE06's gap. In our tests on 150 semiconductors to which it gave 1 to 4 eV, HSE06 missed the measured gap by 0.3 eV on average, and was up to about 1 eV too narrow in ionic ones.", "Coordinates of k are in the reciprocal axes of the conventional cell.", "The remaining notes are on the crystal's structure and ground state.", "The gap in r²SCAN is typically 20 to 30% too narrow, by our tests."], "caution": "The crystal's structure or ground state is in some doubt; see the notes after the results.", "structure": {"cell": {"a": 3.078, "c": 68.004}, "sites": [["Si", "3a", 0, 0, 0], ["Si", "3a", 0, 0, 0.0741], ["Si", "3a", 0, 0, 0.1482], ["Si", "3a", 0, 0, 0.2223], ["Si", "3a", 0, 0, 0.2963], ["Si", "3a", 0, 0, 0.4445], ["Si", "3a", 0, 0, 0.5926], ["Si", "3a", 0, 0, 0.7037], ["Si", "3a", 0, 0, 0.8519], ["C", "3a", 0, 0, 0.0278], ["C", "3a", 0, 0, 0.1019], ["C", "3a", 0, 0, 0.1759], ["C", "3a", 0, 0, 0.25], ["C", "3a", 0, 0, 0.3241], ["C", "3a", 0, 0, 0.4723], ["C", "3a", 0, 0, 0.6205], ["C", "3a", 0, 0, 0.7316], ["C", "3a", 0, 0, 0.8797]], "relaxed_in": "r²SCAN", "starting_structure": "a measured one from the Crystallography Open Database"}, "values": {"refractive_index_at_long_wavelengths": 2.5, "electronic_permittivity": 6.25, "refractive_index_at_589_nm": 2.57, "refractive_index_at_589_nm_by_polarisation": {"across c": 2.55, "along c": 2.6}, "birefringence_at_long_wavelengths": 0.04, "birefringence_at_589_nm": 0.047, "abbe_number": 31, "onset_of_direct_absorption_at_1_per_μm_eV": 4.82, "onset_above_band_gap_eV": 1.9, "onset_of_direct_absorption_at_10_per_μm_eV": 5.4, "direct_absorption_at_589_nm_per_μm": 0, "efficiency_of_an_ideal_solar_cell_0.5_μm_thick_by_direct_absorption_percent": 0.0}, "measured": ["Measured on SiC (3C, F-43m): electronic permittivity 6.5.", "Measured on SiC (3C, F-43m): electronic permittivity 6.52.", "Measured on SiC (phase not stated): electronic permittivity 6.52 (300 K).", "Measured on SiC (phase not stated): refractive index 2.67 (infrared).", "Measured on SiC (6H, P63mc): refractive index 2.55 (in the basal plane, 300 K, infrared).", "Measured on SiC (6-layer polytype, P63mc): refractive index 2.69 (at 589.3 nm, along c).", "Measured on SiC (6H, P63mc): refractive index 2.655.", "Measured on SiC (phase not stated): refractive index 2.654 (single crystal, at 589 nm, in the basal plane, 298 K).", "Measured on SiC (6H, P63mc): refractive index 2.69 (at 589 nm, along c).", "Measured on SiC (6H, P63mc): refractive index 2.6894 (at 498 nm).", "Measured on SiC (phase not stated): refractive index 2.583 (single crystal, at 1064.2 nm, in the basal plane).", "Measured on SiC (6H, P63mc): refractive index 2.59 (along c, 300 K, infrared).", "Measured on SiC (phase not stated): size of the birefringence 0.043 (visible).", "Measured on SiC (hexagonal (synthetic moissanite), P63mc): size of the birefringence 0.043 (single crystal, at 589 nm).", "Measured on SiC (α (4H or 6H)): size of the birefringence 0.043 (single crystal, at 589 nm)."], "ground_state": {"method": "r²SCAN", "program": "our DFT code", "energy_above_hull_meV_per_atom": 0, "magnetic_order": "none"}, "notes_on_the_results": {"notes": ["Every transition is moved up by 0.58 eV, which makes the least direct gap 4.20 eV, as in HSE06. The band gap in HSE06 is 2.92 eV, and without phonons nothing is absorbed between the two.", "The transition across r²SCAN's least direct gap, at a point near k = (0, 0.5, 0.05), is weak: its Kane energy 2|p|²/m is 0.01 eV, as a mean over polarisations (0.02 across c and 0.00 along c). The first transition at that point whose mean Kane energy is 1 eV or more lies 0.81 eV higher.", "Direct absorption that is under 1 per μm, but can still matter in a thick piece, begins at the least direct gap of 4.20 eV.", "The polarisations' onsets lie close together: their spread, from where one reaches 1 per μm to where all do, is 0.05 eV.", "Up to 11 eV, the mean ε₂, smoothed, has a peak of 17 at 8.0 eV.", "Sunlight (AM1.5G) offers 2.3 mA/cm² above the band gap of 2.92 eV, of which a film 500 nm thick on a mirror, with no reflection at its front, absorbs 0.0 by direct transitions. With only the radiative loss of a perfect absorber with that gap, a film's efficiency would be 0.0%. With so indirect a gap a real film also absorbs with a phonon's help, as silicon does, and could be far more efficient.", "The remaining notes are on the crystal's structure and ground state.", "Another structure of this formula is level with the crystal within the error of its estimate. The estimate rests on a stored DFT result in VASP's r²SCAN, shifted by a fit to the scale of our DFT code's r²SCAN. Only the shift depends on a structure that a learned potential relaxed."]}, "run_times": {"this_property": ["Our DFT code, HSE06 single point with band energies (18 atoms, 64 k-points, bands at 3 k-points): 34 s on 16 vCPUs (AMD EPYC).", "Our DFT code, r²SCAN single point with independent-particle optics, 2 runs (18 atoms, 100 k-points): 13 s (1 k-point for the optics, 29 empty bands) and 89 s (45 empty bands) on 4 vCPUs (AMD EPYC).", "Together these used 16 vCPU-minutes."]}}